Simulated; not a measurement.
{"series": "Guests making the same hops into vacancies of amorphous Ti₃₅Al₁₅N₅₀, in which only the guest changes", "guest": "Ru", "host": "amorphous Ti₃₅Al₁₅N₅₀", "what": "One Ru atom on a site of Ti, hopping into a vacancy of that site's element beside it. A real glass needn't diffuse by vacancies, which can close up, above all when it's warm.", "method": "Plane-wave PAW DFT in our DFT code, in neutral cells at the host's own lattice, with a Gaussian smearing of 0.1 eV and no vibrational terms. r²SCAN relaxed the atoms to about 0.025 eV/Å, and ran climbing-image elastic bands to 0.06, at the one k-point (¼, ¼, ¼) and without the program's default test that a top has only one unstable direction. Its energies are single points with a search for lower electronic states, on a shifted 2×2×2 mesh, with a smooth cutoff centred on 510 eV, and are extrapolated to no smearing. PBEsol and RPBE have the same structures, scaled to the host's volume in that functional, with no relaxation or search of their own, so a very low barrier can come out negative. They start from r²SCAN's state, or for a foreign guest from V to Ni afresh, with a moment on it.", "search": "The learned potential PET-MAD-S 1.6 tried 24 random vacancies, each with up to three of its nearest like atoms. 23 stayed open at both ends of a hop with a barrier, and each took its easiest such hop. r²SCAN ran 12 of them for the host's own atom, and these are among those that it confirmed. So they aren't a fair sample of all its sites, and probably favour that atom over a guest. A guest starts from that atom's band. The potential also relaxed three bowed paths for it, and r²SCAN ran the lowest that went another way, if that was about as low. Other neighbours' hops, and the vacancy's way back round the guest, weren't tried.", "definitions": "The substitution energy is that of exchanging a host atom for the guest, with both elements as reservoirs. It and the binding count from any lower state to which the host relaxed once its atom was put back (host_settled_by_eV). A vacancy's formation energy is against its own element too. The binding is positive where the guest makes the vacancy cheaper to form. The barrier is the path's top over its start. The activation over the host's own atom is the guest's barrier, less that atom's on the same hop and less the binding. An element's reference is its crystal, relaxed in each functional: hexagonal close-packed Ru; hexagonal close-packed Ti. A rate is (kT/h) exp(−barrier/kT), with that prefactor assumed, for a guest that is already at the start. It ignores the hop back, and so is no rate of diffusion. Neighbours lie within 0.45 Å of the sum of the two covalent radii. Charges and volumes are Bader's, and are null where the program warned of unstable basins at or beside the guest, and for Be, whose charges proved erratic. Moments are Hirshfeld's, and in a host that is otherwise no magnet a small one on the cell alone may be an artefact. atoms_near lists those within 3.6 Å of the guest, by their x, y and z from it in Å. band is at the one k-point, and gives each image's distance of the guest from its start in Å, and its energy in eV. Of the other bands, an unfinished one was usually stopped as too high, so its top is no saddle, and one to no well ends under 0.05 eV below its top. band's_warnings are the program's own codes. estimated_change_at_a_relaxed_volume_eV comes from the pressures and the bulk modulus, and isn't included in any value.", "lab_check": "This sort of host hasn't been checked. In metallic glasses, changes between guests in the main method's mean activation over the host's own atom missed those in measured activation energies of diffusion by 105% of their size.", "known_errors": "Sites differ, and one guest's barriers in one host scatter by a median 60% of their mean. A missed path leaves a barrier too high. Twice as many bowed paths from another seed moved 48 barriers by a mean of 0.000 eV (0.0% of their mean size). Going from the one k-point to the mesh moved 1309 barriers of voids and vacancies by a mean of 0.05 eV (5% of their mean size), and a 3×3×3 mesh then moved 16 voids' barriers by a mean of 0.02 eV (1% of their mean size). VASP's r²SCAN, on the same structures, differed from 23 barriers by a mean of 0.005 eV (0.5% of their mean size). The test of a top's order left 13 voids' barriers unchanged, 12 of them in metallic glasses. Three more, in trial cells of nitrides, gave no comparison, as the repeat found a lower start. No larger cell was tried.", "the_host": {"cells": "3 periodic cells with no surface, chosen from four or five for a low energy and no strong Bragg peak, though so small a cell can be partly ordered or demixed. Learned potentials quenched them from the melt (NEP89, under 1 GPa, at about 400 K/ps; PET-MAD-S 1.6 at about 200 K/ps), with springs to keep hot anions from pairing. The learned PET-MAD-S 1.6 annealed each briefly and kept whichever of 430 or more local disturbances, swaps of unlike atoms among them, lowered it, and r²SCAN relaxed it to about zero stress. Such a glass can still settle further, and a deposited film can be more porous, less pure or crystalline.", "atoms_in_a_cell": {"Al": 18, "N": 60, "Ti": 42}, "in_r²SCAN_without_spin": {"density_g_cm3": 4.16, "one_cell's_rough_bulk_modulus_GPa": 170, "states_at_the_Fermi_level_per_eV_and_atom": 0.29, "mean_Bader_charges_e": {"Al": 2.34, "N": -1.94, "Ti": 1.77}}}, "over_the_hops": {"on_Ti_sites": {"substitution_energy_eV": {"count": 4, "mean": {"r²SCAN": 3.23, "PBEsol": 3.2, "RPBE": 3.05}, "r²SCAN's_range": [2.66], "r²SCAN's_standard_error": 0.3, "methods'_agreement_beyond_0.05_eV": {"on_each_member's_sign": {"agree": 4, "disagree": 0}, "on_each_pair's_order": {"agree": 4, "disagree": 1, "too_close_to_tell": 1}}}, "binding_to_the_vacancy_eV": {"count": 2, "mean": {"r²SCAN": -0.01, "PBEsol": -0.16, "RPBE": -0.01}, "r²SCAN's_range": [-0.41, 0.38], "r²SCAN's_standard_error": 0.4, "methods'_agreement_beyond_0.05_eV": {"on_each_member's_sign": {"agree": 2, "disagree": 0}, "on_each_pair's_order": {"agree": 1, "disagree": 0}}}, "barrier_eV": {"count": 3, "mean": {"r²SCAN": 0.55, "PBEsol": 0.58, "RPBE": 0.53}, "r²SCAN's_range": [0.36, 0.7], "r²SCAN's_standard_error": 0.1, "methods'_agreement_beyond_0.05_eV": {"on_each_member's_sign": {"agree": 3, "disagree": 0}, "on_each_pair's_order": {"agree": 3, "disagree": 0}}}, "activation_over_the_host's_own_atom_eV": {"count": 2, "mean": {"r²SCAN": 0.19, "PBEsol": 0.41, "RPBE": 0.2}, "r²SCAN's_range": [-0.4, 0.79], "r²SCAN's_standard_error": 0.6, "methods'_agreement_beyond_0.05_eV": {"on_each_member's_sign": {"agree": 2, "disagree": 0}, "on_each_pair's_order": {"agree": 1, "disagree": 0}}}}}, "hops": [{"hop": 1, "cell": 1, "between_sites_of": "Ti", "barrier_eV": {"r²SCAN": 0.7, "PBEsol": 0.89, "RPBE": 0.76}, "end_over_start_eV": {"r²SCAN": 0.02, "PBEsol": 0.04, "RPBE": -0.13}, "substitution_energy_eV": {"r²SCAN": 2.66, "PBEsol": 2.74, "RPBE": 2.49}, "binding_to_the_vacancy_eV": {"r²SCAN": -0.41, "PBEsol": -0.57, "RPBE": -0.43}, "activation_over_the_host's_own_atom_eV": {"r²SCAN": 0.79, "PBEsol": 1.06, "RPBE": 0.82}, "barrier_of_the_host's_own_atom_eV": {"r²SCAN": 0.31, "PBEsol": 0.4, "RPBE": 0.37}, "vacancy's_formation_energy_with_no_guest_eV": {"r²SCAN": 3.22, "RPBE": 2.9}, "log10_of_the_hop's_rate_per_s": {"100 °C": {"r²SCAN": 3.5, "PBEsol": 0.8, "RPBE": 2.7, "spread": 2.7}, "400 °C": {"r²SCAN": 7.9, "PBEsol": 6.5, "RPBE": 7.5, "spread": 1.4}}, "in_r²SCAN": {"with_no_vacancy": {"distance_from_the_site_Å": 0.2, "neighbours": {"N": {"count": 4, "shortest_Å": 2.05, "mean_Å": 2.16}, "Ti": {"count": 7, "shortest_Å": 2.68, "mean_Å": 2.89}}, "charge_e": 0.09, "volume_Å³": 20.1, "moment_μB": 0.0, "cell's_moment_μB": 0.4}, "at_the_start": {"neighbours": {"N": {"count": 4, "shortest_Å": 1.99, "mean_Å": 2.16}, "Ti": {"count": 6, "shortest_Å": 2.68, "mean_Å": 2.92}}, "charge_e": 0.41, "volume_Å³": 19.2, "moment_μB": 0.0, "atoms_near": "N -0.11 1.70 1.03; N 2.03 -0.31 0.42; N -0.89 -1.55 -1.34; N -0.72 -1.22 1.82; Ti 1.25 -1.37 1.93; Ti 1.78 1.53 1.33; Ti -0.60 0.55 2.65; Ti -1.33 -2.42 0.39; Ti 2.93 0.88 -0.93; Al -0.42 -0.88 -3.07; N 1.45 0.40 2.95; Ti 0.54 2.38 -2.38; N -3.27 0.74 -0.78; N 0.62 0.61 -3.37; Ti 3.00 -1.96 -0.14"}, "at_the_top": {"neighbours": {"N": {"count": 4, "shortest_Å": 2.04, "mean_Å": 2.18}, "Ti": {"count": 5, "shortest_Å": 2.53, "mean_Å": 3.02}}, "charge_e": 0.64, "volume_Å³": 18.7, "moment_μB": 0.8, "cell's_moment_μB": 1.5, "moment's_size_in_each_method_μB": {"r²SCAN": 0.8, "PBEsol": 0.0, "RPBE": 0.5}, "atoms_near": "N 0.64 1.63 1.04; N -0.13 -1.62 -1.39; N 0.20 -1.17 1.80; N -2.10 0.74 -0.81; Ti -0.49 -2.45 0.42; Ti 0.28 0.55 2.75; N 3.09 -0.29 0.52; Ti 2.54 1.47 1.27; Ti 2.16 -1.35 1.94; Al 0.49 -0.89 -3.07; Ti -3.30 -0.57 -0.01; Al -1.82 -1.70 -2.28; Al -1.62 1.26 -2.71; N -2.42 -2.38 0.32; Ti -0.38 3.09 1.80"}, "moving_most_across_the_top": "the guest", "at_the_end": {"neighbours": {"Al": {"count": 1, "shortest_Å": 3.01, "mean_Å": 3.01}, "N": {"count": 4, "shortest_Å": 1.92, "mean_Å": 1.99}, "Ti": {"count": 4, "shortest_Å": 2.54, "mean_Å": 2.9}}, "charge_e": 0.86, "volume_Å³": 16.9, "moment_μB": 0.0, "cell's_moment_μB": 0.8}, "jump_Å": 2.61, "neighbours_left_behind": 7, "other_atoms_that_moved_over_1_Å": ["N 1.1"], "band": [[0.0, 0.0], [0.2, 0.25], [0.9], [1.4, 0.49], [1.5, 0.46], [1.5, 0.36], [1.5, 0.4], [1.4, 0.53], [1.9, 0.64], [2.2, 0.07], [2.6, 0.14]], "band's_warnings": ["neb_end_point"], "moved_with_spin": false, "rise_in_the_cell's_pressure_from_start_to_top_GPa": 0.32, "estimated_change_at_a_relaxed_volume_eV": {"barrier": 0.02}}}, {"hop": 2, "cell": 1, "between_sites_of": "Ti", "no_barrier": "The guest hardly rests at its start, as its path rises by under 0.05 eV, on the band or in the single points.", "no_binding": "The pair falls from its start with hardly any barrier, so that is no resting place.", "substitution_energy_eV": {"r²SCAN": 2.75, "PBEsol": 2.6, "RPBE": 2.55}, "barrier_of_the_host's_own_atom_eV": {"r²SCAN": 0.92, "PBEsol": 0.98, "RPBE": 0.81}, "in_r²SCAN": {"with_no_vacancy": {"distance_from_the_site_Å": 0.2, "neighbours": {"Al": {"count": 2, "shortest_Å": 2.47, "mean_Å": 2.62}, "N": {"count": 4, "shortest_Å": 2.03, "mean_Å": 2.15}, "Ti": {"count": 5, "shortest_Å": 2.74, "mean_Å": 2.95}}, "charge_e": null, "moment_μB": 0.0, "cell's_moment_μB": 1.1}, "at_the_start": {"neighbours": {"Al": {"count": 2, "shortest_Å": 2.4, "mean_Å": 2.58}, "N": {"count": 4, "shortest_Å": 2.06, "mean_Å": 2.17}, "Ti": {"count": 4, "shortest_Å": 2.83, "mean_Å": 2.93}}, "charge_e": -0.06, "volume_Å³": 20.0, "moment_μB": 0.0, "atoms_near": "N -0.38 0.92 -1.80; N 1.61 -1.33 -0.21; N 0.93 0.32 1.90; N -1.47 1.67 0.90; Al -1.65 -1.74 0.09; Al 2.52 -0.39 1.04; Ti -0.93 0.74 2.57; Ti -0.82 2.65 -0.78; Ti 0.80 -2.55 -1.29; Ti -0.78 -0.62 -2.89; Al 2.62 2.40 -0.17; N 1.04 -1.51 -3.08"}}}, {"hop": 3, "cell": 2, "between_sites_of": "Ti", "doubts": ["Some of these results are doubtful; see the notes after them."], "barrier_eV": {"r²SCAN": 0.6, "PBEsol": 0.73, "RPBE": 0.51}, "end_over_start_eV": {"r²SCAN": -0.45, "PBEsol": -0.41, "RPBE": -0.41}, "substitution_energy_eV": {"PBEsol": 3.77, "RPBE": 3.6}, "binding_to_the_vacancy_eV": {"r²SCAN": 0.38, "PBEsol": 0.25, "RPBE": 0.4}, "activation_over_the_host's_own_atom_eV": {"r²SCAN": -0.4, "PBEsol": -0.25, "RPBE": -0.41}, "barrier_of_the_host's_own_atom_eV": {"r²SCAN": 0.62, "PBEsol": 0.72, "RPBE": 0.52}, "vacancy's_formation_energy_with_no_guest_eV": {"r²SCAN": 2.84, "PBEsol": 3.07, "RPBE": 2.36}, "log10_of_the_hop's_rate_per_s": {"100 °C": {"r²SCAN": 4.8, "PBEsol": 3.1, "RPBE": 6.0, "spread": 2.9}, "400 °C": {"r²SCAN": 8.7, "PBEsol": 7.7, "RPBE": 9.3, "spread": 1.6}}, "in_r²SCAN": {"with_no_vacancy": {"distance_from_the_site_Å": 0.1, "neighbours": {"N": {"count": 6, "shortest_Å": 1.99, "mean_Å": 2.16}, "Ti": {"count": 7, "shortest_Å": 2.45, "mean_Å": 2.82}}, "charge_e": 0.95, "volume_Å³": 12.6, "moment_μB": 0.0, "cell's_moment_μB": 0.5}, "at_the_start": {"neighbours": {"Al": {"count": 1, "shortest_Å": 2.84, "mean_Å": 2.84}, "N": {"count": 5, "shortest_Å": 2.07, "mean_Å": 2.13}, "Ti": {"count": 6, "shortest_Å": 2.49, "mean_Å": 2.74}}, "charge_e": 0.54, "volume_Å³": 14.9, "moment_μB": 0.0, "cell's_moment_μB": 0.5}, "at_the_top": {"neighbours": {"Al": {"count": 1, "shortest_Å": 2.98, "mean_Å": 2.98}, "N": {"count": 3, "shortest_Å": 1.99, "mean_Å": 2.05}, "Ti": {"count": 5, "shortest_Å": 2.5, "mean_Å": 2.71}}, "charge_e": 0.47, "volume_Å³": 16.5, "moment_μB": 0.0, "cell's_moment_μB": 0.7, "atoms_near": "N -0.12 -1.97 0.24; N 0.33 1.83 -0.74; N -2.05 -0.29 -0.65; Ti -1.08 1.12 -1.95; Ti -0.79 -1.80 -1.61; Ti -2.01 -1.73 0.86; Ti -1.06 0.61 2.50; N 0.80 1.45 2.28; N -1.83 1.89 1.08; N 2.88 0.30 -0.27; Ti -0.16 2.79 0.85; N -0.18 -0.38 -2.95; Al 2.44 0.90 1.46; N -2.57 -0.43 2.11; Ti 1.11 -3.39 -0.22"}, "moving_most_across_the_top": "N, 2.9 Å from the guest", "at_the_end": {"neighbours": {"N": {"count": 4, "shortest_Å": 1.98, "mean_Å": 2.04}, "Ti": {"count": 6, "shortest_Å": 2.77, "mean_Å": 2.99}}, "charge_e": 0.82, "volume_Å³": 16.7, "moment_μB": 0.6, "cell's_moment_μB": 0.8, "moment's_size_in_each_method_μB": {"r²SCAN": 0.6, "PBEsol": 0.3, "RPBE": 0.5}}, "jump_Å": 2.79, "neighbours_left_behind": 9, "other_atoms_that_moved_over_1_Å": [], "band": [[0.0, 0.0], [0.2, 0.29], [0.7, 0.67], [0.8, 0.18], [1.0, -0.37], [1.6, -1.09], [1.9, -1.76], [1.9, -0.55], [2.2, -0.41], [2.6, -0.01], [2.8, -0.31]], "band's_warnings": ["neb_end_point"], "moved_with_spin": false, "rise_in_the_cell's_pressure_from_start_to_top_GPa": 0.24, "estimated_change_at_a_relaxed_volume_eV": {"barrier": 0.0}}, "notes_on_the_results": {"doubts": ["Between its ends the band dips 1.4 eV below both, so the barrier isn't that of leaving the lowest state on the way."]}}, {"hop": 4, "cell": 3, "between_sites_of": "Ti", "no_binding": "The guest's places with and without the vacancy are 2.4 Å apart, so the difference between two sites would count as binding.", "doubts": ["At the start, the guest lies over 1 Å from its place in the hop of the host's own atom."], "barrier_eV": {"r²SCAN": 0.36, "PBEsol": 0.13, "RPBE": 0.31}, "end_over_start_eV": {"r²SCAN": -0.32, "PBEsol": -0.66, "RPBE": -0.32}, "substitution_energy_eV": {"r²SCAN": 3.71, "PBEsol": 3.69, "RPBE": 3.55}, "barrier_of_the_host's_own_atom_eV": {"r²SCAN": 0.59, "PBEsol": 0.45, "RPBE": 0.56}, "vacancy's_formation_energy_with_no_guest_eV": {"r²SCAN": 2.75, "PBEsol": 3.31, "RPBE": 2.3}, "log10_of_the_hop's_rate_per_s": {"100 °C": {"r²SCAN": 8.0, "PBEsol": 11.2, "RPBE": 8.7, "spread": 3.2}, "400 °C": {"r²SCAN": 10.4, "PBEsol": 12.2, "RPBE": 10.8, "spread": 1.8}}, "in_r²SCAN": {"with_no_vacancy": {"distance_from_the_site_Å": 0.4, "neighbours": {"Al": {"count": 3, "shortest_Å": 2.63, "mean_Å": 2.75}, "N": {"count": 6, "shortest_Å": 2.07, "mean_Å": 2.19}, "Ti": {"count": 3, "shortest_Å": 2.7, "mean_Å": 2.78}}, "charge_e": 0.87, "volume_Å³": 12.9, "moment_μB": 0.0, "cell's_moment_μB": 0.5}, "at_the_start": {"neighbours": {"Al": {"count": 1, "shortest_Å": 3.11, "mean_Å": 3.11}, "N": {"count": 4, "shortest_Å": 2.04, "mean_Å": 2.16}, "Ti": {"count": 5, "shortest_Å": 2.25, "mean_Å": 2.94}}, "charge_e": 0.52, "volume_Å³": 17.2, "moment_μB": 0.0, "cell's_moment_μB": 0.0, "atoms_near": "N 1.54 1.08 0.80; N -1.47 -1.42 0.38; N -1.01 1.93 0.11; Ti -0.55 -0.64 -2.09; N 1.18 -1.78 -0.89; Ti 0.89 2.76 0.14; Ti -0.32 -2.86 -0.55; N 0.23 0.21 3.09; Al -3.03 -0.67 -0.19; Ti 3.09 0.77 -0.17; N -2.48 -0.22 -2.01; Al 1.24 1.64 2.60; Al 2.12 -1.15 -2.35; Ti -1.41 2.68 -1.61"}, "at_the_top": {"neighbours": {"Al": {"count": 1, "shortest_Å": 2.74, "mean_Å": 2.74}, "N": {"count": 3, "shortest_Å": 1.99, "mean_Å": 2.08}, "Ti": {"count": 6, "shortest_Å": 2.38, "mean_Å": 3.01}}, "charge_e": 0.12, "volume_Å³": 19.4, "moment_μB": 0.0, "cell's_moment_μB": 0.6, "atoms_near": "N 0.93 1.62 0.69; N -1.85 -0.97 0.07; N 0.91 -1.78 -0.81; Ti -1.30 -0.23 -1.98; Al 1.41 -0.56 -2.28; Ti -0.88 -2.53 -0.79; Ti 2.46 1.37 -0.39; N -0.48 0.76 2.96; N 1.81 -1.38 2.15; N -1.70 2.74 -0.08; Ti 2.71 -1.80 0.31; Ti 0.21 3.28 -0.05; Al 0.52 2.20 2.43; Ti 0.58 -2.96 1.78; Al -3.54 -0.25 -0.19; N 2.47 1.02 -2.36"}, "moving_most_across_the_top": "the guest", "at_the_end": {"neighbours": {"Al": {"count": 1, "shortest_Å": 3.07, "mean_Å": 3.07}, "N": {"count": 6, "shortest_Å": 2.01, "mean_Å": 2.17}, "Ti": {"count": 7, "shortest_Å": 2.65, "mean_Å": 3.02}}, "charge_e": 0.96, "volume_Å³": 13.3, "moment_μB": 0.0, "cell's_moment_μB": 0.4}, "jump_Å": 1.71, "neighbours_left_behind": 4, "other_atoms_that_moved_over_1_Å": [], "band": [[0.0, 0.0], [0.3, 0.06], [0.9, 0.37], [1.2, 0.11], [1.7, -0.14], [1.6, 0.24], [1.7, 0.26], [1.7, -0.28]], "other_bands'_tops_eV": ["0.37"], "moved_with_spin": false, "rise_in_the_cell's_pressure_from_start_to_top_GPa": -0.44, "estimated_change_at_a_relaxed_volume_eV": {"barrier": 0.01}}}], "run_times": ["r²SCAN relaxations and elastic bands in our DFT code, for a hop into a vacancy, 8 runs (119 atoms): 36 to 96 s each on one H200.", "searches for lower electronic states, and single points in r²SCAN, PBEsol and RPBE, in our DFT code, 14 runs (119 to 120 atoms): 34 to 178 s each on one H200.", "a search for paths on the learned potential PET-MAD-S 1.6, 4 runs (119 atoms): 490 to 590 s each on 4 vCPUs (Intel Xeon).", "r²SCAN relaxations in our DFT code, of a guest on the host's site, 4 runs (120 atoms): 96 to 107 s each on 8 vCPUs (AMD EPYC).", "r²SCAN relaxation of an element's crystal in our DFT code, 2 runs (2 atoms): 12 s each on 8 vCPUs (AMD EPYC).", "PBEsol relaxation of an element's crystal in our DFT code, 2 runs (2 atoms): 8 to 9 s each on 8 vCPUs (AMD EPYC).", "RPBE relaxation of an element's crystal in our DFT code, 2 runs (2 atoms): 8 s each on 8 vCPUs (AMD EPYC).", "searches for lower electronic states, and single points in r²SCAN, PBEsol and RPBE, in our DFT code (120 atoms): 42 s on one H100."]}